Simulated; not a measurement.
{"material": "I4₁/amd Mo₂N(100) on P-6m2 WC(10-10)", "family": "joints between two conductors", "design": {"substrate": "WC", "film": "Mo2N", "fit": 1}, "method": "One abrupt interface between two stoichiometric slabs in vacuum, at 0 K, with the film strained to the substrate. Indices are on the axes of each space group's standard setting. Each crystal was relaxed beforehand in r²SCAN+rVV10 in VASP. The learned potential PET-MAD ranked its faces and endings, and with D3 chose the arrangement, and but for magnetic metals and some other magnets set the film's thinning and inner displacements and each slab's far face, which DFT holds as they are. r²SCAN+rVV10 in our DFT code (PAW, 480 eV, dipole correction) relaxed up to 6 Å on each side of the interface, and the same atoms of each slab alone, for up to three pairs of endings. The values are those of the pair with the highest work of separation less the cost of its two cuts, which is the potential's less what the bare slabs gain in DFT.", "check_against_measurements": {"summary": "The works were compared with published values for 30 pairs. The 6 pairs of solid elements, whose values rest on estimated surface energies, were 0.27 J/m² off (root mean square), but the 24 of a metal on a carbide, nitride or boride, mostly measured as liquid drops and then raised by 28% (the median by which the solid metals' calculated surface energies exceed their liquids' measured surface tensions), were 1.3 J/m² too high on average, and their differences hardly beat predicting none (1.15 against 1.26 J/m²). The work functions of 41 faces, nearly all of elements, were 0.31 eV off, and 0.11 eV too low on average. Works between other compounds, and the distance, are unchecked. About a fifth of the library was added after this comparison: most of its magnets, ordered alloys and semimetals, every crystal of over 24 atoms, and those with Pr, Nd or a noble gas.", "properties": {"work of separation": {"bar": "missed, with an error in a change of 1.18 J/m², against a bar of 0.45 and 1.44 for predicting no change", "least_change_taken_as_resolved": "1.45 J/m²"}, "contact potential": {"bar": "missed, with an error in a change of 0.41 eV, against a bar of 0.30 and 0.82 for predicting no change", "least_change_taken_as_resolved": "0.45 eV"}}}, "warnings": ["Nothing tests whether the two crystals would react, or whether this interface could be grown. Other faces, endings or oxygen contents can give very different values."], "substrate": {"formula": "WC", "space_group": "P-6m2", "lattice_lengths_A": [2.905, 2.905, 2.833], "face": "(10-10)", "cells_in_the_ending": 1, "outer_planes_before_relaxing": "C, W at 0.8 Å, C at 2.5 Å", "bare_work_function_eV": 5.49}, "film": {"formula": "Mo2N", "space_group": "I4_1/amd", "lattice_lengths_A": [4.255, 4.255, 7.913], "face": "(100)", "cells_in_the_ending": 1, "outer_planes_before_relaxing": "Mo₄N₂, Mo₄N₂ at 2.1 Å", "note": "The lattice lengths are the unstrained crystal's, and the bare levels the strained film's.", "bare_work_function_eV": 4.01}, "fit": "1 cell of Mo₂N(100) on 4 of WC(10-10), with [010] along [1-213], in 32.9 Å² and 76 atoms; the film is strained by +2.8% and −4.9% in the plane and +0.0% along its normal", "values": {"work_of_separation_J_per_m2": 5.97, "shortest_distance_across_A": 2.15, "contact_potential_eV": -1.49}, "standard_errors": {}, "definitions": {"work_of_separation_J_per_m2": "The energy to part the interface into two relaxed slabs, with the film still strained.", "shortest_distance_across_A": "The shortest distance between an atom of the substrate and one of the film.", "contact_potential_eV": "The film's work function less the substrate's, on the bare faces that join."}, "search": ["the learned potential PET-MAD, with D3's dispersion, relaxed 32 placings, and has a work of separation of 5.42 J/m² for this one", "WC ends, before relaxing and in one cell of its face, in C, W at 0.8 Å, C at 2.5 Å", "Mo₂N ends, before relaxing and in one cell of its face, in Mo₄N₂, Mo₄N₂ at 2.1 Å"], "other_endings": [], "bonding": "shortest distance across 2.15 Å (Mo–C, the film's atom first); contacts within 1.17 times their covalent radii and 0.7 Å of both atoms' shortest: Mo–C 24.3 per nm² at 2.15–2.23 Å", "structure": {"cell_A": [[2.833, 2.905, 0.0], [-5.666, 5.81, 0.0], [0.0, 0.0, 38.4]], "symbols": "W C W C W C W C W C W C W C W C W C W C W C W C W C W C W C W C W C W C W C W C Mo Mo Mo Mo N N Mo Mo Mo Mo N N Mo Mo Mo Mo N N Mo Mo Mo Mo N N Mo Mo Mo Mo N N Mo Mo Mo Mo N N", "substrate_atoms": 40, "positions_from_the_learned_potential_A": [[-0.0, 5.81, 7.42], [-1.42, 4.36, 8.15], [-2.83, 4.36, 9.85], [-1.42, 2.9, 10.71], [-2.83, 2.9, 12.38], [-1.42, 4.36, 13.22], [-2.83, 4.36, 14.9], [-1.41, 2.9, 15.74], [-2.83, 2.91, 17.4], [-1.42, 4.36, 18.18], [-2.84, 5.81, 7.42], [-1.42, 7.26, 8.15], [-2.83, 7.26, 9.85], [-1.42, 5.81, 10.71], [-2.83, 5.81, 12.38], [-4.25, 4.36, 13.22], [-2.83, 7.27, 14.9], [-1.42, 5.82, 15.74], [-2.83, 5.82, 17.43], [-4.26, 4.38, 18.26], [2.83, 2.9, 7.42], [1.41, 1.45, 8.15], [-0.0, 1.45, 9.85], [-4.25, 5.81, 10.71], [-0.0, 0.0, 12.38], [1.42, 1.45, 13.22], [0.0, 1.45, 14.9], [-4.25, 5.82, 15.75], [-5.66, 5.81, 17.46], [-4.25, 7.26, 18.33], [-0.0, 2.9, 7.42], [1.41, 4.36, 8.15], [-0.0, 4.36, 9.85], [1.41, 2.9, 10.71], [0.0, 2.9, 12.38], [-1.42, 1.45, 13.22], [0.0, 4.35, 14.9], [1.42, 2.9, 15.75], [0.01, 2.9, 17.43], [1.43, 4.34, 18.26], [1.46, 2.86, 30.65], [-4.29, 5.86, 30.65], [-1.51, 3.01, 30.58], [-1.32, 5.72, 30.58], [-0.11, 1.55, 30.98], [-2.72, 7.17, 30.98], [-2.98, 4.52, 28.6], [0.14, 4.21, 28.61], [-2.85, 7.31, 28.69], [0.01, 1.43, 28.7], [-1.34, 5.76, 28.58], [-1.49, 2.98, 28.57], [1.31, 3.03, 26.47], [-4.14, 5.71, 26.47], [-1.42, 2.92, 26.46], [-1.42, 5.82, 26.46], [0.06, 1.41, 26.56], [-2.9, 7.34, 26.55], [-2.95, 4.5, 24.33], [0.12, 4.24, 24.33], [-2.83, 7.28, 24.3], [-0.01, 1.46, 24.3], [-1.34, 5.76, 24.46], [-1.5, 2.98, 24.46], [1.31, 3.03, 22.2], [-4.14, 5.71, 22.2], [-1.4, 2.91, 22.34], [-1.43, 5.83, 22.34], [0.06, 1.4, 22.12], [-2.9, 7.34, 22.12], [-2.82, 4.35, 19.89], [-0.0, 4.36, 19.89], [-2.82, 7.24, 19.96], [-0.01, 1.48, 19.96], [-1.4, 5.8, 20.38], [-1.43, 2.92, 20.38]], "relaxed_positions_A": [[-0.0, 5.81, 7.42], [-1.42, 4.36, 8.15], [-2.83, 4.36, 9.85], [-1.42, 2.9, 10.71], [-2.83, 2.9, 12.38], [-1.42, 4.36, 13.22], [-2.83, 4.36, 14.89], [-1.41, 2.9, 15.72], [-2.83, 2.91, 17.38], [-1.42, 4.36, 18.17], [-2.84, 5.81, 7.42], [-1.42, 7.26, 8.15], [-2.83, 7.26, 9.85], [-1.42, 5.81, 10.71], [-2.83, 5.81, 12.38], [-4.25, 4.36, 13.22], [-2.83, 7.27, 14.9], [-1.42, 5.81, 15.72], [-2.84, 5.82, 17.41], [-4.24, 4.38, 18.24], [2.83, 2.9, 7.42], [1.41, 1.45, 8.15], [-0.0, 1.45, 9.85], [-4.25, 5.81, 10.71], [0.0, 0.0, 12.38], [1.42, 1.45, 13.22], [0.0, 1.45, 14.9], [-4.25, 5.81, 15.74], [-5.67, 5.81, 17.44], [-4.25, 7.26, 18.31], [-0.0, 2.9, 7.42], [1.41, 4.36, 8.15], [-0.0, 4.36, 9.85], [1.41, 2.9, 10.71], [0.0, 2.9, 12.38], [-1.42, 1.45, 13.22], [0.0, 4.35, 14.89], [1.42, 2.9, 15.74], [0.01, 2.9, 17.41], [1.41, 4.34, 18.24], [1.46, 2.85, 30.65], [-4.29, 5.85, 30.65], [-1.51, 3.0, 30.57], [-1.32, 5.71, 30.58], [-0.11, 1.54, 30.98], [-2.72, 7.16, 30.97], [-2.98, 4.51, 28.6], [0.15, 4.2, 28.61], [-2.85, 7.3, 28.69], [0.01, 1.42, 28.7], [-1.34, 5.75, 28.57], [-1.49, 2.97, 28.57], [1.31, 3.02, 26.46], [-4.14, 5.7, 26.46], [-1.41, 2.91, 26.45], [-1.42, 5.81, 26.46], [0.06, 1.4, 26.55], [-2.9, 7.32, 26.55], [-2.98, 4.52, 24.32], [0.14, 4.2, 24.32], [-2.83, 7.26, 24.33], [-0.0, 1.46, 24.33], [-1.32, 5.73, 24.45], [-1.52, 3.0, 24.45], [1.32, 3.01, 22.07], [-4.16, 5.71, 22.07], [-1.41, 2.88, 22.34], [-1.42, 5.84, 22.34], [0.06, 1.4, 22.14], [-2.89, 7.32, 22.13], [-2.83, 4.36, 19.86], [-0.0, 4.36, 19.86], [-2.82, 7.24, 19.96], [-0.01, 1.48, 19.96], [-1.39, 5.79, 20.39], [-1.44, 2.92, 20.39]], "largest_force_eV_per_A": 0.049}, "run_times": ["structure search with the learned potential PET-MAD and D3 (76 atoms): 159 s on 16 vCPUs (AMD EPYC).", "r²SCAN+rVV10 relaxation of a slab in our DFT code, 3 runs (36 to 76 atoms): 55 to 134 s each on 16 vCPUs (AMD EPYC, Intel Xeon).", "r²SCAN+rVV10 single point of a slab in our DFT code, 3 runs (36 to 76 atoms): 26 to 139 s each on 16 vCPUs (AMD EPYC, Intel Xeon)."]}